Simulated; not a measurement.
{"formula": "SrNb2O6", "space_group": "P-31m", "property": "core-level shift in X-ray photoemission", "of": {"line": "Sr 3d", "reference": "strontium, in space group 225"}, "method": {"name": "r²SCAN without spin–orbit coupling, with a core electron taken out of one atom in a supercell of 54 atoms, and the valence electrons relaxed (ΔSCF). Our own script subtracts the reference crystal's result", "program": "VASP 6.6.1, with our DFT code and pydefect 0.10.1 for a charged supercell's images", "known_error": "In our tests on 16 lines of oxides with a gap, 11 shifts were 0.4 to 1.5 eV above the measured ones, by 1.1 on average, and the others, which were Ti's and those of the narrow-gap Bi₂O₂Se, were up to 0.8 below them."}, "notes": ["The hole leaves the supercell charged. The screening part includes a correction of +0.52 eV for its periodic images, with the electrons' permittivity of 3.1 to 4.6 that our DFT code gives in r²SCAN.", "Counted from the valence band's top, as the known error's measurements of such crystals are too, a shift tells as much of that top as of the atom's charge. Counted from the Fermi level, as most spectra are, the line would lie higher by up to that top's real distance from the conduction band. The top is r²SCAN's, whose error differs between kinds of state, so a small shift between two crystals with unlike tops may be the functional's.", "A positive shift is a higher binding energy than the reference's. The initial-state part is from the level's depth in the ground state, and the screening part is positive where the hole is screened less well than in the reference. Satellites, vibrations and surfaces are left out.", "The level's depth is from the crystal's own cell, and the screening part from two runs of the supercell with the same settings, with the hole and without. There the hole's atom is a species of its own, and the others may have softer PAW files.", "The reference was calculated at its measured structure.", "The remaining notes are on the crystal's structure and ground state.", "In a wide-gap oxide of Ti, V, Nb, Ta, Mo or W, the gap in r²SCAN is typically 0 to 15% below the measured edge of absorption, by our tests."], "structure": {"cell": {"a": 5.314, "c": 5.299}, "sites": [["Sr", "1a", 0, 0, 0], ["Nb", "2d", "1/3", "2/3", 0.5], ["O", "6k", 0.3817, 0, 0.293]], "relaxed_in": "r²SCAN", "starting_structure": "a calculated one from the Alexandria database"}, "values": {"binding_energy_from_the_valence_band_top_eV": 130.83, "binding_energy_shift_eV": -3.37, "initial_state_part_eV": -5.25, "screening_part_eV": 1.88, "counted_from": "the valence band's top", "reference_counted_from": "the Fermi level"}, "ground_state": {"method": "r²SCAN", "program": "our DFT code", "energy_above_hull_meV_per_atom": 34, "magnetic_order": "none"}, "notes_on_the_results": {"notes": ["The remaining notes are on the crystal's structure and ground state.", "The crystal lies 34 meV per atom above another structure of this formula, a measured one (COD 1530911) in space group P2_1/c."]}, "run_times": {"this_property": ["Our DFT code, r²SCAN DFPT permittivity and Born charges with their ground state (9 atoms, 81 k-points, further k-points of its own for the field's response): 9 s on 4 vCPUs (AMD EPYC).", "pydefect, image-charge correction: 1 s on 4 vCPUs (AMD EPYC).", "Its runs, timed or not, include those on its reference."]}}